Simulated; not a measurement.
{"formula": "V4W5Mo", "space_group": "C2/m", "property": "relaxed structure and formation energy", "method": {"name": "r²SCAN", "program": "our DFT code", "known_error": "On alloys and other crystals with few anions or none in our tests, it missed measured formation enthalpies by 0.05 eV per atom and volumes by 1.5% on average. Its competing phases and elements may have used any of our builds. Put on one zero, their energies agreed within 0.13 meV per atom in nine of ten, but about one magnetic run in fifty ended in another state."}, "notes": ["A learned potential took the relaxation's first steps, and DFT finished it. No distortion of lower symmetry was looked for, except any that an order of spins or orbitals brings, so the crystal may be unstable against one.", "The values with spin–orbit coupling rest on a further run, with no atom moved. All the others leave it out. In our tests on six compounds, our DFT code and VASP differed by 0.01 eV per atom on average in the coupling's effect on the formation energy.", "The hull is built from a list of measured and predicted phases of these elements, in the same method. Most of those were relaxed by a learned potential and then loosely by DFT, which in a few left the potential's cell as it was.", "In our tests the cohesive energies of 22 transition metals missed by 0.4 eV per atom on average, and a compound carries its elements' errors in proportion.", "The states at the Fermi level are averaged over about 0.1 eV.", "A label such as V1 counts that element's sites, in the structure's order.", "The formation energy is relative to bcc V, bcc W and bcc Mo.", "Our list of phases has no other structure of this formula, so none was compared."], "structure": {"cell": {"a": 12.698, "b": 4.42, "c": 5.323, "beta": 97.38}, "sites": [["V", "4i", 0.2014, 0, 0.9017], ["V", "4i", 0.4002, 0, 0.3003], ["W", "2a", 0, 0, 0], ["W", "4i", 0.2011, 0, 0.3997], ["W", "4i", 0.3988, 0, 0.8035], ["Mo", "2c", 0, 0, 0.5]], "relaxed_in": "r²SCAN", "before_relaxation": {"source": "a calculated one from the Alexandria database", "space_group": "C2/m", "cell": {"a": 12.795, "b": 4.421, "c": 5.377, "beta": 97.5}, "sites": [["V", "4i", 0.2013, 0, 0.9015], ["V", "4i", 0.4001, 0, 0.2996], ["W", "2a", 0, 0, 0], ["W", "4i", 0.2011, 0, 0.3997], ["W", "4i", 0.3989, 0, 0.8033], ["Mo", "2c", 0, 0, 0.5]]}}, "values": {"formation_energy_eV_per_atom": -0.085, "energy_above_hull_meV_per_atom": 18, "cohesive_energy_eV_per_atom": 6.5, "band_gap_eV": 0.0, "states_at_fermi_level_per_eV_per_atom": 0.63, "unenhanced_sommerfeld_coefficient_mJ_per_K2_per_mol_of_atoms": 1.48, "density_g_per_cm3": 13.66, "volume_Å3_per_atom": 14.82, "magnetic_order": "none", "formation_energy_with_spin_orbit_eV_per_atom": -0.074, "band_gap_with_spin_orbit_eV": 0.0, "states_at_fermi_level_with_spin_orbit_per_eV_per_atom": 0.64, "dimensions_of_bonding": 3, "is_polar": false, "nearest_neighbours_Å": {"V–W": 2.63, "W–Mo": 2.66}, "neighbours": {"V1": "8 W (4 at 2.63 to 2.68 and 4 at 3.08 Å), 5 V (2 at 2.68, 2 at 2.71 and 1 at 3.08 Å) and 1 Mo at 3.12 Å", "V2": "8 W (4 at 2.64 to 2.68 and 4 at 3.09 to 3.10 Å), 2 Mo at 2.70 Å and 4 V (2 at 2.71, 1 at 3.08 and 1 at 3.09 Å)", "W1": "2 Mo at 2.66 Å, 6 V (2 at 2.68 and 4 at 3.09 Å) and 6 W (4 at 2.70 and 2 at 3.11 Å)", "W2": "7 V (3 at 2.65 to 2.67 and 4 at 3.08 to 3.10 Å), 1 Mo at 2.68 Å and 6 W (4 at 2.69 to 2.70 and 2 at 3.09 to 3.11 Å)", "W3": "6 V (4 at 2.63 to 2.68 and 2 at 3.08 Å), 6 W (4 at 2.70, 1 at 3.09 and 1 at 3.10 Å) and 2 Mo at 3.11 Å", "Mo": "8 W (2 at 2.66, 2 at 2.68 and 4 at 3.11 Å) and 6 V (4 at 2.70 and 2 at 3.12 Å)"}, "lowest_mixture_of_other_formulas": [{"formula": "VW2", "space_group": "I4/mmm", "share_of_atoms": 0.75, "formation_energy_eV_per_atom": -0.096, "structure_is_from": "OQMD"}, {"formula": "V3Mo2", "space_group": "R-3m", "share_of_atoms": 0.25, "formation_energy_eV_per_atom": -0.121, "structure_is_by_analogy": true}], "energy_above_that_mixture_meV_per_atom": 18}, "notes_on_the_results": {"notes": ["The relaxed crystal is itself among the listed phases, one from Alexandria.", "No lower state came from starting with parallel or opposed spins."]}, "run_times": {"relaxation_and_ground_state": ["The learned potential PET-OMat, first guess at the structure, which DFT may not use (10 atoms): 8 s on 4 vCPUs (AMD EPYC).", "Our DFT code, r²SCAN single point, 4 runs (10 atoms): from 11 s (240 k-points, light settings) to 15 s (60 k-points, spin-polarised) on 4 vCPUs (AMD EPYC), summing to 53 s.", "Our DFT code, r²SCAN single point, 9 runs: from 9 s (10 atoms, 240 k-points, spin-polarised, light settings) to 20 s (20 atoms, 120 k-points, spin-polarised, light settings) on 16 vCPUs (AMD EPYC), summing to 1.9 min.", "Our DFT code, r²SCAN relaxation, 2 runs (10 atoms): 16 s (270 k-points, 6 steps) and 22 s (672 k-points, 5 steps) on 16 vCPUs (AMD EPYC).", "Our DFT code, r²SCAN single point with band energies (10 atoms, 288 k-points, bands at 404 k-points): 14 s on 16 vCPUs (AMD EPYC).", "Our DFT code, r²SCAN single point with density of states (10 atoms, 144 k-points, 1,152-point k-mesh for the density of states): 9 s on 16 vCPUs (AMD EPYC).", "Our DFT code, r²SCAN+SOC single point with density of states (10 atoms, 144 k-points, 1,152-point k-mesh for the density of states): 35 s on 16 vCPUs (AMD EPYC).", "Together these used 60 vCPU-minutes."]}}